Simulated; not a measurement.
{"formula": "TmAlGe", "space_group": "Cmcm", "property": "orbital make-up of the electronic states", "method": {"name": "r²SCAN, with Löwdin's projections of the states", "program": "our DFT code", "known_error": "In our tests on 61 crystals, our DFT code and VASP agreed within 0.05 eV on a centre and 1 point on a share nine times in ten, but another choice of orbitals often changes a share by 10 to 60% of itself, and typically moves a centre by 0.1 eV, or by 0.3 for an early metal's d and 0.7 for a metal's p."}, "notes": ["Our DFT code projects the states on free atoms' orbitals, made orthogonal by Löwdin's method, and our own script averages over energy, so counts and shares are approximate.", "A shell's centre is the mean energy of the middle 80% of its filled states, over all its element's atoms, and its marks are the means around their 10% and 90% points. Its count includes its share of the bonds, so a formally empty shell has one too.", "Energies are from the Fermi level, and states are counted down to −17 eV. A shell may have gaps between its marks, so its centre is a mean and needn't be a level. Weight in a distant band can pull a mark far out, and the centre too.", "Densities of states are of both spins, and are converged to about 5%, except beside narrow peaks and in dips. Those at the Fermi level are averaged over about 0.1 eV, so beside a steep edge they take in its tail.", "The rest of the states lies in shells that aren't named, such as most elements' outer s, or in no orbital, as between the atoms. Most metals' empty p shells aren't projected on, so their neighbours' counts and shares take in part of that weight.", "The d shell of Tm is wide enough to take in part of the neighbours' states, so its weight in the filled states and at the Fermi level can be too high.", "The remaining notes are on the crystal's structure and ground state.", "Tm is calculated as trivalent, with its 4f electrons held in the core, so their moment and levels are left out. Its PAW file is pslibrary's, regenerated with an added f projector that was set by agreement with VASP."], "values": {"filled_shells": {"Tm 5d": {"electrons_per_atom": 2.2, "centre_eV": -2.59, "lower_mark_eV": -7.6, "upper_mark_eV": -0.6}, "Al 3p": {"electrons_per_atom": 2.0, "centre_eV": -4.14, "lower_mark_eV": -9.9, "upper_mark_eV": -1.2}, "Ge 4s": {"electrons_per_atom": 1.3, "centre_eV": -8.9, "lower_mark_eV": -10.9, "upper_mark_eV": -4.1}, "Ge 4p": {"electrons_per_atom": 3.0, "centre_eV": -3.12, "lower_mark_eV": -6.2, "upper_mark_eV": -0.9}}, "states_at_the_fermi_level_per_eV_per_atom": 0.25, "mean_states_per_eV_per_atom_in_ranges_from_the_fermi_level": {"−1.5 to 0 eV": 0.41, "−0.3 to 0 eV": 0.29, "0 to 0.3 eV": 0.23, "0 to 1.5 eV": 0.35}, "shares_at_the_fermi_level_percent": {"Tm 5d": 46, "Ge 4p": 28, "Al 3p": 12, "Ge 4s": 2, "the rest": 12}, "states_at_the_fermi_level_per_eV_per_atom_of_its_element": {"Tm 5d": 0.34, "Al 3p": 0.087, "Ge 4s": 0.017, "Ge 4p": 0.21}}, "structure": {"cell": {"a": 4.004, "b": 10.286, "c": 5.67}, "sites": [["Tm", "4c", 0, 0.3108, 0.25], ["Al", "4a", 0, 0, 0], ["Ge", "4c", 0, 0.6081, 0.25]], "relaxed_in": "r²SCAN", "starting_structure": "a calculated one from the Materials Project"}, "ground_state": {"method": "r²SCAN", "program": "our DFT code", "energy_above_hull_meV_per_atom": 0, "magnetic_order_without_4f_moments": "none"}, "notes_on_the_results": {"notes": ["Within 1.5 eV of the Fermi level the density of states, per eV and atom and averaged over about 0.1 eV, is highest (0.67) at the lower end of that range. Within 1.5 eV of the Fermi level it is lowest (0.20) at +0.45 eV."]}, "run_times": {"this_property": ["Our DFT code, r²SCAN single point with density of states (6 atoms, 600 k-points, 3,888-point k-mesh for the density of states): 21 s on 16 vCPUs (AMD EPYC)."]}}